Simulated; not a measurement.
{"formula": "Sr2MgAg3As4", "space_group": "P-4m2", "property": "orbital make-up of the electronic states", "method": {"name": "r²SCAN, with Löwdin's projections of the states", "program": "our DFT code", "known_error": "In our tests on 61 crystals, our DFT code and VASP agreed within 0.05 eV on a centre and 1 point on a share nine times in ten, but another choice of orbitals often changes a share by 10 to 60% of itself, and typically moves a centre by 0.1 eV, or by 0.3 for an early metal's d and 0.7 for a metal's p."}, "notes": ["Our DFT code projects the states on free atoms' orbitals, made orthogonal by Löwdin's method, and our own script averages over energy, so counts and shares are approximate.", "A shell's centre is the mean energy of the middle 80% of its filled states, over all its element's atoms, and its marks are the means around their 10% and 90% points. Its count includes its share of the bonds, so a formally empty shell has one too.", "Energies are from the Fermi level, and states are counted down to −12 eV, or −17 for As 4s and As 4p. A shell may have gaps between its marks, so its centre is a mean and needn't be a level. Weight in a distant band can pull a mark far out, and the centre too.", "Densities of states are of both spins, and are converged to about 5%, except beside narrow peaks and in dips. Those at the Fermi level are averaged over about 0.1 eV, so beside a steep edge they take in its tail.", "The rest of the states lies in shells that aren't named, such as most elements' outer s, or in no orbital, as between the atoms. Most metals' empty p shells aren't projected on, so their neighbours' counts and shares take in part of that weight.", "The empty d shell of Sr is projected on for the shares, and not for the counts.", "The d shell of Sr is wide enough to take in part of the neighbours' states, so its weight at the Fermi level can be too high."], "values": {"filled_shells": {"Ag 4d": {"electrons_per_atom": 9.8, "centre_eV": -5.17, "lower_mark_eV": -6.0, "upper_mark_eV": -3.6}, "As 4s": {"electrons_per_atom": 1.8, "centre_eV": -11.03, "lower_mark_eV": -12.2, "upper_mark_eV": -5.9}, "As 4p": {"electrons_per_atom": 4.3, "centre_eV": -3.02, "lower_mark_eV": -5.9, "upper_mark_eV": -0.9}}, "states_at_the_fermi_level_per_eV_per_atom": 0.13, "mean_states_per_eV_per_atom_in_ranges_from_the_fermi_level": {"−1.5 to 0 eV": 0.33, "−0.3 to 0 eV": 0.15, "0 to 0.3 eV": 0.13, "0 to 1.5 eV": 0.14}, "shares_at_the_fermi_level_percent": {"As 4p": 67, "Sr 4d": 11, "Ag 4d": 11, "As 4s": 5, "the rest": 6}, "states_at_the_fermi_level_per_eV_per_atom_of_its_element": {"Sr 4d": 0.074, "Ag 4d": 0.048, "As 4s": 0.018, "As 4p": 0.22}}, "structure": {"cell": {"a": 4.503, "c": 11.139}, "sites": [["Sr", "2g", 0, 0.5, 0.2642], ["Mg", "1a", 0, 0, 0], ["Ag", "1b", 0.5, 0.5, 0], ["Ag", "2g", 0, 0.5, 0.6303], ["As", "1c", 0.5, 0.5, 0.5], ["As", "1d", 0, 0, 0.5], ["As", "2g", 0, 0.5, 0.8614]], "relaxed_in": "r²SCAN", "starting_structure": "a calculated one from the Alexandria database"}, "ground_state": {"method": "r²SCAN", "program": "our DFT code", "energy_above_hull_meV_per_atom": 82, "magnetic_order": "none"}, "notes_on_the_results": {"notes": ["Within 1.5 eV of the Fermi level the density of states, per eV and atom and averaged over about 0.1 eV, is highest (0.48) at the upper end of that range. Within 1.5 eV of the Fermi level it is lowest (0.100) at +0.45 eV."]}, "run_times": {"this_property": ["Our DFT code, r²SCAN single point with density of states, 2 runs (10 atoms, 256 k-points, 1,350-point k-mesh for the density of states): 35 to 36 s each on 16 vCPUs (AMD EPYC).", "Of these, the runs added for the analysis of the shells (methods run: r²SCAN) used 9.3 vCPU-minutes.", "Of these, the runs added for the analysis of the Fermi level (methods run: r²SCAN) used 9.6 vCPU-minutes.", "A calculation may also rest on runs that weren't added for it."]}}